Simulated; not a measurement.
{"formula": "Cs2LiVO4", "space_group": "Cmc2_1", "property": "surface energy and band edges", "of": {"face": "(0 4 1)", "terminations": ["Cs, with CsO at 0.66 Å, O at 1.44 Å and V at 2.39 Å beneath it as cut", "Cs, with O at 0.61 Å, CsLi at 1.39 Å, 2 O at 1.62 Å, Li at 1.76 Å and V at 2.05 Å beneath it as cut"]}, "method": {"name": "r²SCAN on a slab, with HSE06 for the band edges that are marked so", "program": "dft", "known_error": "In our tests on ten faces, ionisation energies were on average 0.4 eV off in HSE06 and 0.8 in r²SCAN, and up to 1.1 and 1.7 too low (MgO), and seven faces' affinities 0.3 and 0.4 eV off on average, and up to 0.9 and 1.2; the surface energy is untested."}, "notes": ["The band edges are the crystal's own, and leave out the face's states in the gap, which either side may hold.", "The cut isn't flat, but goes round some atoms.", "The slab's two sides differ, so its energy and stress are their means, and any pair of numbers is in the order of the terminations.", "The slab is bare and stoichiometric. A learned potential (PET-OMat) chose its cut and starting positions, from which r²SCAN relaxed it, with its middle held. A reconstruction may have been missed.", "The remaining notes are on the crystal's structure and ground state.", "In a chromate or an alkali metal's vanadate, the gap in r²SCAN can be too wide, as four were by 15 to 23% in our tests."], "values": {"mean_surface_energy_J_per_m2": 0.29, "ionisation_energy_eV": [4.24, 4.39], "electron_affinity_eV": [-0.17, -0.03], "ionisation_energy_hse06_eV": [4.97, 5.11], "electron_affinity_hse06_eV": [-0.66, -0.52], "filled_surface_states_above_valence_top_eV": 0.32, "mean_tensile_surface_stress_averaged_over_directions_N_per_m": 0.3, "outer_atoms_move_out_from_slab_middle_A": [{"Cs": -0.21}, {"Cs": -0.04}]}, "structure": {"cell": {"a": 6.029, "b": 12.244, "c": 8.2}, "sites": [["Cs", "4a", 0, 0.0704, 0], ["Cs", "4a", 0, 0.3935, 0.1363], ["Li", "4a", 0, 0.2044, 0.4144], ["V", "4a", 0, 0.2999, 0.6961], ["O", "4a", 0, 0.1629, 0.6508], ["O", "4a", 0, 0.3612, 0.5084], ["O", "8b", 0.2344, 0.3356, 0.8021]], "relaxed_in": "r²SCAN", "starting_structure": "a measured one from the Crystallography Open Database", "slab": {"atoms": 96, "thickness_A": 17.2, "surface_cell": {"a": 6.03, "b": 17.76, "gamma": 80.2}}}, "ground_state": {"method": "r²SCAN", "program": "dft", "energy_above_hull_meV_per_atom": 0, "magnetic_order": "none"}, "notes_on_the_results": {"notes": ["The cut breaks 24.6 Cs–O (3.08 to 3.85 Å) and 1.9 Li–O (2.00 to 2.07 Å) bonds per nm², besides 1.9 Cs–O (3.90 Å) contacts, for the two new faces together."]}, "run_times": {"this_property": ["The learned potential PET-OMat, first guess at the structure, which DFT may not use (16 atoms): 12 s on 4 vCPUs (AMD EPYC).", "The learned potential PET-OMat, screening and relaxations of candidate slabs, 3 runs (at most 128 atoms): from 2.3 min (1 face) to 9.9 min (14 faces) on 16 vCPUs, summing to 16 min.", "r²SCAN relaxation in a fixed cell (32 atoms, 6 k-points, cell with vacuum, 4 steps): 18 s on 16 vCPUs (AMD EPYC).", "r²SCAN single point, 2 runs: 16 s (16 atoms, 48 k-points) and 61 s (32 atoms, 12 k-points, cell with vacuum) on 4 vCPUs.", "r²SCAN relaxation in a fixed cell, 5 runs (cell with vacuum): from 23 s (48 atoms, 6 k-points, 3 steps) to 64 s (96 atoms, 3 k-points, 7 steps) on 16 vCPUs (AMD EPYC), summing to 3.0 min.", "r²SCAN single point, 6 runs (cell with vacuum): from 17 s (64 atoms, 2 k-points) to 1.7 min (96 atoms, 8 k-points) on 16 vCPUs (AMD EPYC), summing to 5.1 min.", "r²SCAN single point, 5 runs: from 15 s (16 atoms, 45 k-points) to 91 s (16 atoms, 72 k-points) on 4 vCPUs, summing to 3.4 min.", "r²SCAN single point with band energies, 3 runs (cell with vacuum): from 39 s (48 atoms, 9 k-points, bands at 16 k-points) to 4.0 min (96 atoms, 8 k-points, bands at 15 k-points) on 16 vCPUs (AMD EPYC), summing to 5.6 min.", "r²SCAN single point with band energies, 2 runs (16 atoms, bands at 1 k-point): 11 s (3×3×3 k-mesh) and 11 s (32 k-points) on 4 vCPUs (AMD EPYC).", "HSE06 single point with band energies (16 atoms, 3×3×3 k-mesh, bands at 3 k-points): 17 s on 16 vCPUs (AMD EPYC).", "HSE06 single point, 3 runs (cell with vacuum): from 26 s (32 atoms, 4 k-points) to 70 s (64 atoms, 2 k-points) on 16 vCPUs (AMD EPYC), summing to 2.0 min.", "Together these used 9.1 vCPU-hours.", "These runs were for 3 cuts of its faces together."]}}